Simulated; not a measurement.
{"formula": "Na2S", "space_group": "Pnma", "property": "effective masses", "method": {"name": "r²SCAN without spin–orbit coupling or phonons, as the bare bands' conductivity masses, averaged over each edge's carriers at 300 K", "program": "The DFT code and BoltzTraP2 26.3.1", "known_error": "In our tests against HSE06 with spin–orbit coupling, r²SCAN's mean masses were 8% off for the electrons of 12 semiconductors and 13% off for the holes of nine, which were mostly too light."}, "notes": ["A carrier's mass is the harmonic mean over directions.", "The distance to the next band is the least at one k-point, among the states within 0.1 eV of the edge.", "The remaining notes are on the crystal's structure and ground state.", "A real form can lie above another if it is made at high pressure or temperature. DFT can also misrank two forms, as r²SCAN puts rutile above anatase, and hcp Co above bcc.", "The gap in r²SCAN is typically 20 to 30% too narrow, by our tests."], "structure": {"cell": {"a": 7.097, "b": 4.29, "c": 8.327}, "sites": [["Na", "4c", 0.0233, 0.25, 0.1688], ["Na", "4c", 0.1454, 0.25, 0.5723], ["S", "4c", 0.2536, 0.25, 0.8868]], "relaxed_in": "r²SCAN", "starting_structure": "a calculated one from the Materials Project"}, "values": {"electron_mass_mₑ": 0.29, "electron_masses_by_direction_mₑ": {"along c": 0.29, "along b": 0.29, "along a": 0.3}, "electron_density_of_states_mass_mₑ": 0.29, "effective_density_of_conduction_states_at_300_K_per_cm3": 3.8e+18, "conduction_bottom_at": "Γ", "distance_to_the_next_conduction_band_eV": 1.72, "hole_mass_mₑ": 1.7, "hole_masses_by_direction_mₑ": {"along a": 0.86, "along c": 3.2, "along b": 3.2}, "hole_density_of_states_mass_mₑ": 2.8, "effective_density_of_valence_states_at_300_K_per_cm3": 1.2e+20, "valence_top_at": "Γ", "distance_to_the_next_valence_band_eV": 0.0}, "ground_state": {"method": "r²SCAN", "program": "dft", "energy_above_hull_meV_per_atom": 35, "magnetic_order": "none"}, "notes_on_the_results": {"notes": ["The remaining notes are on the crystal's structure and ground state.", "The crystal lies 35 meV per atom above another structure of this formula, a measured one (COD 4344366) in space group Fm-3m."]}, "run_times": {"this_property": ["r²SCAN single point with band energies (12 atoms, 54 k-points, bands at 52 k-points): 10 s on 4 vCPUs (AMD EPYC).", "r²SCAN single point with band energies, 5 runs (12 atoms, 54 k-points): from 8 s (bands at 320 k-points) to 13 s (bands at 270 k-points) on 16 vCPUs (AMD EPYC), summing to 50 s.", "BoltzTraP2, band interpolation and Boltzmann transport (12 atoms, 9 bands, 661 irreducible k-points): 23 s on 4 vCPUs (AMD EPYC).", "Together these used 16 vCPU-minutes."]}}